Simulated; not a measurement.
{"formula": "TaON", "space_group": "P2_1/c", "property": "a calculation that gave no result", "of": {"calculation": "a core-hole calculation", "settings": {"element": "Ta"}}, "method": {"name": "a core-hole calculation, for the crystal as relaxed in r²SCAN", "program": "VASP 6.6.1"}, "notes": ["The remaining notes are on the crystal's structure and ground state.", "The gap in r²SCAN is typically 20 to 30% too narrow, by our tests."], "caution": "The crystal's structure or ground state is in some doubt; see the notes after the results.", "structure": {"cell": {"a": 4.971, "b": 5.035, "c": 5.186, "beta": 99.63}, "sites": [["Ta", "4e", 0.2069, 0.0453, 0.2839], ["O", "4e", 0.4378, 0.1742, 0.653], ["N", "4e", 0.0558, 0.744, 0.5211]], "relaxed_in": "r²SCAN", "starting_structure": "a measured one from the Crystallography Open Database"}, "ground_state": {"method": "r²SCAN", "program": "our DFT code", "energy_above_hull_meV_per_atom": 0, "magnetic_order": "none"}, "notes_on_the_results": {"notes": ["The electrons did not reach self-consistency.", "The remaining notes are on the crystal's structure and ground state.", "Only estimates put some other structures of this formula higher, so one may still be lower. They rest partly on a stored DFT result in ABINIT's r²SCAN, shifted by a fit to the scale of our DFT code's r²SCAN, and partly on a structure that a learned potential relaxed, and DFT didn't."]}, "run_times": {"this_calculation": ["VASP, r²SCAN ground state with its core levels (12 atoms, 280 k-points): 48 s on 16 vCPUs (Intel Xeon).", "VASP, r²SCAN ΔSCF core-level binding energy from a ground state and a core-hole run, with its SCF unconverged (72 atoms, 9 k-points): 53 min on 16 vCPUs (Intel Xeon).", "Together these used 14 vCPU-hours."]}}